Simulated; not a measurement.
{"formula": "InGaS2", "space_group": "I4/mcm", "property": "effective masses", "method": {"name": "r²SCAN without spin–orbit coupling or phonons, as the bare bands' conductivity masses, averaged over each edge's carriers at 300 K", "program": "The DFT code and BoltzTraP2 26.3.1"}, "notes": ["A carrier's mass is the harmonic mean over directions.", "The distance to the next band is the least at one k-point, among the states within 0.1 eV of the edge.", "Coordinates of k are in the reciprocal axes of the conventional cell."], "caution": "Some of these results are doubtful; see the notes after them.", "values": {"electron_mass_mₑ": 0.25, "electron_masses_by_direction_mₑ": {"in the ab plane": 0.57, "along c": 0.12}, "electron_density_of_states_mass_mₑ": 0.33, "effective_density_of_conduction_states_at_300_K_per_cm3": 4.7e+18, "conduction_bottom_at": "zone-boundary point k = (1, 0, 0)", "distance_to_the_next_conduction_band_eV": 2.9, "hole_mass_mₑ": 0.53, "hole_masses_by_direction_mₑ": {"in the ab plane": 0.38, "along c": 2.2}, "hole_density_of_states_mass_mₑ": 1.1, "effective_density_of_valence_states_at_300_K_per_cm3": 2.8e+19, "valence_top_at": "near k = (0, 0, 0.58)", "distance_to_the_next_valence_band_eV": 1.1}, "structure": {"cell": {"a": 7.855, "c": 6.088}, "sites": [["In", "4a", 0, 0, 0.25], ["Ga", "4b", 0, 0.5, 0.25], ["S", "8h", 0.1553, 0.6553, 0]], "relaxed_in": "r²SCAN", "starting_structure": "a calculated one from the Alexandria database"}, "ground_state": {"method": "r²SCAN", "program": "dft", "energy_above_hull_meV_per_atom": 95, "magnetic_order": "none"}, "notes_on_the_results": {"notes": ["The gap of these bands, 0.20 eV, is well under HSE06's with spin–orbit coupling, 0.45, so a light band's mass is probably too light.", "The remaining notes are on the crystal's structure and ground state.", "Another structure of this formula, one from Alexandria in space group I4/mcm too but with its atoms arranged differently, lies 76 meV per atom below the crystal.", "In r²SCAN, a gap as narrow as this crystal's is often half the real one, or less."], "on_the_method": {"known_error": "These bands' gap is far from HSE06's, which our tests don't cover, and a light band's mass can then be off by a factor of two or more."}}, "run_times": {"this_property": ["r²SCAN single point with band energies, 4 runs (8 atoms, 5×5×5 k-mesh): from 4 s (bands at 1 k-point) to 14 s (bands at 40 k-points) on 4 vCPUs, summing to 38 s.", "r²SCAN single point with band energies, 3 runs (8 atoms, 5×5×5 k-mesh): from 5 s (bands at 231 k-points) to 7 s (bands at 320 k-points) on 16 vCPUs (AMD EPYC), summing to 18 s.", "BoltzTraP2, band interpolation and Boltzmann transport (8 atoms, 2 bands, 499 irreducible k-points): 20 s on 4 vCPUs (AMD EPYC).", "Together these used 8.7 vCPU-minutes."]}}